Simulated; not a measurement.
{"material": "amorphous SiO₂/largely crystalline HfO₂ with an oxide layer of Ho", "family": "dipole layers between amorphous silica and largely crystalline hafnia", "design": {"dopant": "Ho", "codopant": null, "share": 50}, "added_cations_1e14_per_cm2": {"Ho": 7.26}, "method": "Learned potentials made this structure. NEP89 quenched the two films, and PET-MAD relaxed them, and then, with every mass set to 25 u, melted the middle of the stack at 5000 K, held it at 3200 K for 4.5 ps, cooled it to 1400 K in 9 ps and then to 100 K, and relaxed it. r²SCAN in our DFT code at 500 eV (PAW, Γ point, dipole correction) then relaxed it for up to 12 steps, towards 0.12 eV/Å. Atoms tagged 0 stayed where the potentials put them, and those tagged 2 moved as one body. The undoped stacks' and crystalline oxides' values were calculated beforehand in our DFT code, with the same PAW files. A threshold shift is the vacuum step of a blank, which is the same stack with a layer of HfO₂, less this stack's. The learned potential is poor for open 4f shells, so it melted Y in place of Ho, and only the DFT relaxation tells the two apart. There Ho is trivalent, with its 4f electrons held in the core, so their levels are left out of the gap.", "check_against_measurements": "This method missed its check: for six elements, differences between mean shifts were 0.32 V off, where 0.25 was allowed and predicting no change gives 0.44. That supports a large change's direction, and not its size. The other quantities are unchecked. No measured shift was compared for Ho.", "limits": "There is no silicon channel, gate metal or fixed charge, and the layer was put at the interface by hand. The potentials have no explicit long-range electrostatics. PET-MAD's energies favour large dipoles more than r²SCAN's do, so it probably exaggerates differences between layers. The slab's free faces can set its gap. The melt's height is fixed by an assumed volume for each oxide, which the added thickness mostly repeats.", "note": "This is one small glass. Its step scatters from glass to glass by 0.6 to 1.2 V, depending on the layer, so only the mean of many is a prediction. A state's shares are as our DFT code divides it among the atoms, and another division would give other shares.", "caution": "Some of these results are doubtful; see the notes after them.", "zero_of_the_shifts": "The blank only adds HfO₂ to HfO₂, which should shift nothing, yet its vacuum step lies 0.26 ± 0.05 V from that of the stack with no layer, for an unknown cause. So the zero of these shifts is unsure by about that much, and those from the blank were mostly more negative than the measured ones.", "threshold_shift_of_all_cells_V": {"mean": -0.288, "standard_error": 0.065, "cells": 128, "mean_from_the_stack_with_no_layer": -0.023}, "r2SCAN": {"vacuum_step_hafnia_less_silica_eV": -0.223, "slab_gap_eV": 3.832, "highest_filled_state_shares": {"O": 0.93, "Si": 0.0, "Hf": 0.06, "Ho": 0.01}, "lowest_empty_state_shares": {"O": 0.61, "Si": 0.09, "Hf": 0.22, "Ho": 0.08}, "threshold_shift_V": -1.701, "largest_force_left_eV_per_angstrom": 0.107, "dopants": {"Ho": {"effective_coordination_number": 5.32, "oxygen_bond_angstrom": 2.264, "share_of_its_oxygens_on_Si": 0.37, "share_of_its_oxygens_on_Hf": 0.6}}, "Si_O_Si_bridges": 44, "oxygens_on_one_Si": 8, "O_O_bonds": 0}, "structure_from_the_learned_potentials": {"cell_angstrom": [10.5, 10.5, 29.0], "elements": "O O O O O Si O Si O O O O Si O Si O Si O Si O O O O Si O Si Si Si O Si O O O Si O Si Si O Si Si O O Si O O Si O Si O O O O O O O Si Si O O O O Si O O O O O O Si O O Si O O O O Hf O Hf Hf Hf Hf O O O O O O O Hf O O O O O O Hf O Hf Hf O O O O O O Hf O O O O Hf O Hf O O O Hf O Hf O O O O Hf O O O O O Hf Hf Hf O O Hf Hf O O Hf O Hf Hf Hf O O Ho O O O O O Ho Ho O O O Ho O O Ho Ho Ho Ho", "tags": "11101000101010011001111111101001000111111101001000110011101000000100001011211122222121222121112122121111212211212121222222112212221211111211211211111111111111111111", "positions_angstrom": [[4.444, 1.985, 10.116], [2.548, 7.98, 10.06], [6.286, 4.016, 10.744], [7.817, 4.798, 7.915], [0.71, 2.765, 9.792], [1.522, 1.25, 6.164], [5.402, 3.393, 7.658], [4.64, 0.647, 6.296], [6.287, 6.172, 12.423], [2.52, 8.545, 5.344], [4.02, 4.514, 9.726], [1.077, 5.396, 6.645], [4.399, 0.557, 9.346], [9.558, 6.74, 7.876], [8.636, 4.002, 6.759], [9.453, 0.948, 9.125], [2.626, 8.141, 11.723], [3.071, 0.876, 6.05], [10.462, 2.067, 8.518], [3.104, 6.74, 12.44], [3.67, 9.24, 12.374], [7.498, 6.335, 9.948], [3.094, 2.741, 14.884], [9.829, 5.258, 11.431], [1.883, 2.018, 12.198], [10.116, 8.418, 12.091], [6.307, 10.474, 11.469], [1.106, 8.886, 6.062], [0.414, 4.18, 11.994], [4.436, 5.568, 5.663], [0.708, 10.421, 5.602], [9.874, 1.603, 11.661], [4.964, 9.688, 5.662], [10.241, 6.297, 6.457], [1.336, 2.779, 5.559], [7.674, 9.248, 13.718], [4.732, 3.463, 10.766], [6.66, 2.867, 14.484], [6.419, 1.33, 14.052], [9.188, 0.521, 10.661], [4.207, 3.519, 12.256], [9.707, 5.09, 9.829], [2.011, 4.146, 6.191], [8.81, 7.555, 19.176], [1.316, 8.785, 7.688], [4.153, 4.334, 8.143], [5.686, 1.06, 12.559], [5.995, 3.208, 6.134], [0.04, 7.7, 5.679], [4.352, 5.691, 7.284], [9.169, 8.7, 13.4], [1.186, 8.673, 12.318], [7.597, 3.036, 6.028], [9.241, 5.176, 5.79], [2.983, 10.298, 9.169], [0.649, 2.606, 11.411], [6.994, 5.397, 11.206], [9.753, 3.099, 7.5], [8.351, 4.862, 12.058], [5.626, 4.54, 5.269], [3.855, 8.33, 7.583], [4.02, 8.399, 5.954], [4.667, 7.1, 5.217], [5.421, 1.825, 5.53], [1.115, 1.322, 7.71], [5.326, 10.09, 10.277], [2.792, 3.655, 7.544], [5.012, 0.698, 7.88], [2.661, 8.774, 8.606], [3.067, 4.83, 5.149], [7.611, 0.669, 10.89], [8.626, 5.834, 8.845], [5.528, 8.389, 20.034], [5.366, 3.346, 19.615], [2.208, 2.013, 23.849], [7.859, 4.393, 17.735], [4.153, 1.715, 19.348], [6.756, 8.438, 14.745], [7.458, 8.411, 23.422], [2.207, 5.824, 22.327], [0.458, 8.412, 23.425], [0.458, 3.16, 23.424], [7.458, 6.938, 22.034], [9.173, 0.207, 20.066], [0.457, 9.662, 21.84], [3.632, 9.577, 17.828], [0.459, 1.689, 22.035], [5.709, 7.266, 23.848], [0.458, 4.412, 21.842], [4.185, 6.357, 16.554], [9.206, 9.705, 23.796], [4.384, 4.544, 17.473], [1.967, 5.754, 20.203], [0.215, 2.277, 18.965], [9.207, 2.013, 23.848], [0.339, 4.947, 18.15], [3.959, 8.41, 23.426], [7.457, 1.688, 22.034], [6.818, 7.606, 18.921], [5.707, 5.824, 22.326], [0.396, 7.235, 17.002], [2.176, 5.605, 15.454], [5.881, 5.786, 20.013], [8.125, 2.522, 19.508], [2.208, 7.264, 23.851], [1.152, 8.662, 19.154], [5.707, 0.575, 22.324], [9.208, 7.264, 23.85], [5.65, 0.652, 20.229], [2.413, 0.516, 20.143], [3.956, 4.41, 21.843], [0.537, 0.14, 19.386], [7.457, 9.661, 21.839], [0.325, 5.379, 16.133], [3.956, 9.66, 21.841], [0.205, 3.177, 16.188], [2.205, 9.706, 23.799], [2.207, 0.575, 22.325], [0.458, 6.939, 22.036], [9.208, 0.576, 22.323], [5.708, 2.015, 23.849], [5.707, 4.456, 23.801], [3.448, 6.749, 18.406], [8.25, 1.266, 17.244], [7.458, 3.16, 23.425], [3.958, 1.688, 22.036], [9.333, 5.215, 20.195], [3.957, 6.937, 22.038], [7.456, 4.411, 21.842], [2.205, 4.455, 23.802], [7.344, 4.29, 19.699], [9.208, 5.825, 22.326], [7.354, 0.638, 19.037], [5.22, 0.751, 14.998], [7.095, 9.412, 18.046], [1.713, 1.779, 16.255], [3.964, 4.969, 19.457], [9.207, 4.454, 23.798], [2.722, 3.329, 19.692], [9.175, 2.852, 17.664], [5.708, 9.706, 23.798], [0.813, 3.968, 19.87], [0.093, 6.92, 19.021], [3.958, 3.16, 23.426], [2.097, 0.192, 15.072], [9.21, 5.439, 15.005], [4.941, 7.685, 13.5], [4.984, 5.526, 14.738], [5.886, 7.19, 17.172], [6.712, 9.141, 12.334], [9.623, 9.471, 10.945], [7.725, 0.351, 14.064], [4.943, 2.745, 16.346], [5.451, 9.573, 16.629], [10.044, 6.828, 11.744], [5.595, 1.252, 17.806], [3.187, 1.986, 17.497], [1.918, 8.979, 16.637], [3.851, 8.118, 15.469], [0.826, 0.262, 17.388], [7.285, 5.039, 14.26], [3.274, 0.937, 13.384], [3.094, 4.699, 13.639], [3.483, 8.675, 19.792]]}, "structure_after_r2SCAN": {"cell_angstrom": [10.5, 10.5, 29.0], "elements": "O O O O O Si O Si O O O O Si O Si O Si O Si O O O O Si O Si Si Si O Si O O O Si O Si Si O Si Si O O Si O O Si O Si O O O O O O O Si Si O O O O Si O O O O O O Si O O Si O O O O Hf O Hf Hf Hf Hf O O O O O O O Hf O O O O O O Hf O Hf Hf O O O O O O Hf O O O O Hf O Hf O O O Hf O Hf O O O O Hf O O O O O Hf Hf Hf O O Hf Hf O O Hf O Hf Hf Hf O O Ho O O O O O Ho Ho O O O Ho O O Ho Ho Ho Ho", "tags": "11101000101010011001111111101001000111111101001000110011101000000100001011211122222121222121112122121111212211212121222222112212221211111211211211111111111111111111", "positions_angstrom": [[4.438, 1.946, 10.094], [2.482, 7.941, 10.0], [6.332, 3.966, 10.571], [7.817, 4.798, 7.915], [0.677, 2.802, 9.767], [1.522, 1.25, 6.164], [5.402, 3.393, 7.658], [4.64, 0.647, 6.296], [6.215, 6.071, 12.335], [2.52, 8.545, 5.344], [4.011, 4.479, 9.725], [1.077, 5.396, 6.645], [4.397, 0.528, 9.333], [9.558, 6.74, 7.876], [8.636, 4.002, 6.759], [9.485, 0.918, 9.104], [2.556, 8.074, 11.656], [3.071, 0.876, 6.05], [10.462, 2.067, 8.518], [3.012, 6.647, 12.299], [3.635, 9.154, 12.25], [7.498, 6.346, 9.929], [2.937, 2.645, 14.629], [9.778, 5.217, 11.428], [1.962, 2.104, 12.066], [10.065, 8.367, 12.07], [6.328, 10.387, 11.366], [1.106, 8.886, 6.062], [0.383, 4.153, 11.996], [4.436, 5.568, 5.663], [0.708, 10.421, 5.602], [9.927, 1.527, 11.638], [4.964, 9.688, 5.662], [10.241, 6.297, 6.457], [1.336, 2.779, 5.559], [7.58, 9.152, 13.637], [4.788, 3.418, 10.721], [6.541, 2.758, 14.379], [6.317, 1.23, 13.93], [9.207, 0.468, 10.63], [4.367, 3.478, 12.234], [9.703, 5.078, 9.816], [2.011, 4.146, 6.191], [8.556, 7.517, 18.841], [1.316, 8.785, 7.688], [4.153, 4.334, 8.143], [5.662, 0.971, 12.409], [5.995, 3.208, 6.134], [0.04, 7.7, 5.679], [4.352, 5.691, 7.284], [9.101, 8.644, 13.359], [1.138, 8.624, 12.283], [7.597, 3.036, 6.028], [9.241, 5.176, 5.79], [2.968, 10.293, 9.169], [0.643, 2.599, 11.374], [6.982, 5.341, 11.138], [9.753, 3.099, 7.5], [8.304, 4.777, 11.991], [5.626, 4.54, 5.269], [3.855, 8.33, 7.583], [4.02, 8.399, 5.954], [4.667, 7.1, 5.217], [5.421, 1.825, 5.53], [1.115, 1.322, 7.71], [5.348, 10.014, 10.169], [2.792, 3.655, 7.544], [5.012, 0.698, 7.88], [2.661, 8.774, 8.606], [3.067, 4.83, 5.149], [7.628, 0.622, 10.818], [8.626, 5.834, 8.845], [5.145, 8.223, 19.726], [4.948, 3.198, 19.179], [1.774, 1.897, 23.399], [7.308, 4.126, 17.131], [3.722, 1.568, 18.983], [6.601, 8.356, 14.613], [7.024, 8.294, 22.972], [1.772, 5.708, 21.876], [0.023, 8.295, 22.974], [0.024, 3.044, 22.974], [7.024, 6.821, 21.584], [8.797, 0.122, 19.669], [0.023, 9.546, 21.39], [3.329, 9.531, 17.52], [0.024, 1.573, 21.584], [5.274, 7.149, 23.398], [0.024, 4.296, 21.391], [3.893, 6.28, 16.266], [8.771, 9.588, 23.345], [3.974, 4.452, 17.13], [1.493, 5.644, 19.751], [-0.182, 2.143, 18.498], [8.772, 1.897, 23.398], [-0.086, 4.82, 17.73], [3.524, 8.294, 22.975], [7.022, 1.572, 21.584], [6.521, 7.516, 18.681], [5.272, 5.708, 21.876], [0.182, 7.126, 16.604], [1.979, 5.508, 15.119], [5.474, 5.636, 19.611], [7.777, 2.442, 19.043], [1.773, 7.148, 23.4], [0.84, 8.581, 18.705], [5.272, 0.459, 21.873], [8.773, 7.147, 23.399], [5.223, 0.492, 19.818], [1.98, 0.418, 19.717], [3.521, 4.294, 21.393], [0.142, 0.032, 18.938], [7.023, 9.545, 21.388], [0.116, 5.264, 15.766], [3.521, 9.544, 21.391], [-0.087, 3.044, 15.76], [1.771, 9.589, 23.348], [1.772, 0.459, 21.874], [0.023, 6.822, 21.585], [8.773, 0.459, 21.873], [5.273, 1.898, 23.399], [5.272, 4.34, 23.35], [3.077, 6.669, 18.077], [7.942, 1.052, 16.857], [7.023, 3.044, 22.974], [3.523, 1.572, 21.585], [8.85, 5.063, 19.72], [3.523, 6.82, 21.588], [7.021, 4.295, 21.391], [1.77, 4.339, 23.351], [6.938, 4.171, 19.215], [8.773, 5.708, 21.875], [6.975, 0.551, 18.706], [5.045, 0.655, 14.774], [6.767, 9.296, 17.797], [1.452, 1.675, 15.868], [3.542, 4.839, 19.084], [8.772, 4.337, 23.347], [2.277, 3.213, 19.298], [8.79, 2.689, 17.158], [5.274, 9.59, 23.347], [0.363, 3.827, 19.437], [-0.195, 6.833, 18.605], [3.523, 3.043, 22.975], [1.939, 0.083, 14.731], [9.005, 5.416, 14.698], [4.849, 7.559, 13.356], [4.775, 5.464, 14.507], [5.598, 7.068, 16.941], [6.711, 9.038, 12.198], [9.603, 9.408, 10.9], [7.624, 0.258, 13.966], [4.71, 2.679, 16.122], [5.166, 9.481, 16.374], [10.004, 6.778, 11.744], [5.288, 1.108, 17.456], [2.886, 1.879, 17.143], [1.662, 8.891, 16.292], [3.646, 8.059, 15.195], [0.521, 0.147, 16.942], [7.038, 4.911, 14.225], [3.251, 0.832, 13.213], [2.931, 4.565, 13.382], [3.123, 8.556, 19.411]]}, "notes_on_the_results": {"known_limit": "Where our DFT code holds a lanthanide's 4f shell in the core, it uses pslibrary's PAW files with an added f projector. That projector was set by agreement with VASP, so a repeat in VASP isn't wholly independent. "}, "run_times": ["melt and quench of 2 cells with the learned potential PET-MAD, 64 runs (164 atoms): 2,412 to 5,199 s each on 4 vCPUs (AMD EPYC, Intel Xeon).", "r²SCAN relaxation in our DFT code, 128 runs (164 atoms): 117 to 1,041 s each on 16 vCPUs (AMD EPYC, Intel Xeon).", "HSE06 single point in our DFT code, 4 runs (164 atoms): 493 to 879 s each on 16 vCPUs (AMD EPYC, Intel Xeon)."]}